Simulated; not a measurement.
{"formula": "AgCuCdSiTe4", "space_group": "I-4", "property": "surface energy and band edges", "of": {"face": "(1 0 3)", "terminations": ["half a plane of Ag, with Te at 0.27 Å beneath it as cut", "half a plane of Ag, with Te at 0.41 Å beneath it as cut"]}, "method": {"name": "r²SCAN+rVV10 on a slab", "program": "dft"}, "notes": ["The cut leaves half of one plane on each side, and a face that ends in a whole plane can have very different values.", "The cut breaks 2.9 Ag–Te (2.75 Å), 2.9 Cu–Te (2.55 Å), 1.4 Cd–Te (2.85 Å) and 1.4 Si–Te (2.54 Å) bonds per nm², for the two new faces together.", "The slab's two sides differ, so its energy and stress are their means, and any pair of numbers is in the order of the terminations.", "The slab is bare and stoichiometric. A learned potential (PET-OMat) chose its cut.", "The values leave out spin–orbit coupling.", "The remaining notes are on the crystal's structure and ground state.", "r²SCAN+rVV10 puts Cu's and Ag's filled d levels too high, so such a compound's gap is typically 0.6 to 1.1 eV too narrow, and can close.", "With spin–orbit coupling a gap in r²SCAN+rVV10 is usually too narrow, so it needn't be nearer the real one than the gap without."], "caution": "Some of these results are doubtful; see the notes after them.", "structure": {"cell": {"a": 6.231, "c": 12.021}, "sites": [["Ag", "2a", 0, 0, 0], ["Cu", "2b", 0, 0, 0.5], ["Cd", "2c", 0, 0.5, 0.25], ["Si", "2d", 0, 0.5, 0.75], ["Te", "8g", 0.2151, 0.2581, 0.6214]], "relaxed_in": "r²SCAN+rVV10", "starting_structure": "a calculated one from the Open Quantum Materials Database", "slab": {"atoms": 96, "thickness_A": 20.2, "surface_cell": {"a": 11.54, "b": 12.46, "gamma": 74.3}}}, "values": {"mean_surface_energy_J_per_m2": null, "ionisation_energy_eV": null, "electron_affinity_eV": null}, "ground_state": {"method": "r²SCAN+rVV10", "program": "dft", "energy_above_hull_meV_per_atom": 12, "magnetic_order": "none"}, "notes_on_the_results": {"notes": ["As cut, the slab has an electric field inside, from a polar cut or from charge that passes between its sides, and it wasn't relaxed. Another termination of this face needn't have one. Such a field tilts a slab's levels, and makes its energy depend on its thickness. So its figures are unreliable, and none is given as a value."], "on_the_method": {"known_error": "None applies, since it gives no value."}}, "run_times": {"this_property": ["The learned potential PET-OMat, first guess at the structure, which DFT may not use (8 atoms): 9 s on 4 vCPUs (Intel Xeon).", "The learned potential PET-OMat, screening and relaxations of candidate slabs, 3 runs (at most 128 atoms): from 75 s (1 face) to 5.4 min (14 faces) on 16 vCPUs, summing to 8.1 min.", "r²SCAN+rVV10 single point, 24 runs: from 20 s (32 atoms, 6 k-points, cell with vacuum) to 8.2 min (96 atoms, 25 k-points, cell with vacuum) on 16 vCPUs (AMD EPYC), summing to 47 min.", "r²SCAN+rVV10 single point (8 atoms, 150 k-points): 52 s on 4 vCPUs (AMD EPYC).", "r²SCAN+rVV10 relaxation in a fixed cell, 6 runs (cell with vacuum): from 81 s (32 atoms, 8 k-points, 8 steps) to 3.0 min (64 atoms, 8 k-points, 7 steps) on 16 vCPUs (AMD EPYC), summing to 13 min.", "r²SCAN+rVV10 single point with band energies, 3 runs (bands at 17 k-points, cell with vacuum): from 2.5 min (48 atoms, 15 k-points) to 4.5 min (64 atoms, 12 k-points) on 16 vCPUs (AMD EPYC), summing to 11 min.", "r²SCAN+rVV10 single point with band energies (8 atoms, 75 k-points, bands at 1 k-point): 16 s on 4 vCPUs (AMD EPYC).", "HSE06 single point with band energies (8 atoms, 75 k-points, bands at 1 k-point): 32 s on 16 vCPUs (AMD EPYC).", "HSE06 single point (32 atoms, 6 k-points, cell with vacuum): 24 min on 16 vCPUs (AMD EPYC).", "HSE06 single point, 2 runs (48 atoms, 6 k-points, cell with vacuum): 37 to 41 min each on 32 vCPUs (AMD EPYC).", "Together these used 69 vCPU-hours.", "These runs were for 5 cuts of its faces together."]}}